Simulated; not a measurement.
{"formula": "NbF5", "space_group": "C2/m", "property": "relaxed structure and ground state", "method": {"name": "PBE+D3", "program": "dft", "in_general": "The crystal is relaxed with density functional theory in a plane-wave PAW code, using PBE+D3, with spin. That is PBE, a GGA functional, with the D3(BJ) correction for dispersion forces. DFT starts from a learned potential's guess (PET-MAD or PET-OMat) where that lies near the starting structure, and from the starting structure too where the guess goes far. A few collinear magnetic orders are tried wherever a moment survives, and the relaxation keeps the starting symmetry unless such an order lowers it. All this is at 0 K, for perfectly ordered crystals, without zero-point energy, spin–orbit coupling or a Hubbard U."}, "structure": {"cell": {"a": 9.75, "b": 14.629, "c": 5.21, "beta": 95.79}, "sites": [["Nb", "4g", 0, 0.2017, 0], ["Nb", "4i", 0.2589, 0, 0.7459], ["F", "4i", 0.1335, 0, 0.4523], ["F", "4i", 0.3343, 0, 0.0921], ["F", "8j", 0.1056, 0.1831, 0.3154], ["F", "8j", 0.1178, 0.2851, 0.8732], ["F", "8j", 0.1216, 0.0954, 0.8784], ["F", "8j", 0.1337, 0.4051, 0.3522]], "relaxed_in": "PBE+D3", "starting_structure": "a calculated one from the Materials Project", "before_relaxation": {"space_group": "C2/m", "cell": {"a": 9.51, "b": 14.378, "c": 4.941, "beta": 98.57}, "sites": [["Nb", "4g", 0, 0.2051, 0], ["Nb", "4i", 0.2626, 0, 0.7419], ["F", "4i", 0.1276, 0, 0.4227], ["F", "4i", 0.3468, 0, 0.1153], ["F", "8j", 0.1129, 0.1861, 0.3434], ["F", "8j", 0.122, 0.2904, 0.873], ["F", "8j", 0.1235, 0.0963, 0.8799], ["F", "8j", 0.1273, 0.4021, 0.3538]]}}, "values": {"volume_Å3_per_atom": 15.4, "density_g_per_cm3": 3.38, "formation_energy_eV_per_atom": -3.066, "band_gap_eV": 4.92, "least_direct_gap_eV": 4.95, "magnetic_order": "none"}, "notes_on_the_results": {"notes": ["Relaxed NbF₅: space group C2/m, 24 atoms in the primitive cell, 15.40 Å³ per atom, 3.38 g/cm³", "Neighbours: Nb1 and Nb2 have 6 F at 1.84 to 2.10 Å [NbF₆ octahedron, uneven bonds, angles 83 to 98°]. F1, F2, F3, F4 and F6 have 1 Nb at 1.84 to 1.88 Å. F5 has 2 Nb at 2.09 and 2.10 Å (174° apart).", "The strongest bonds, judged by their lengths, form separate Nb₄F₂₀ groups, and the shortest contact between those is F–F at 2.70 Å.", "Formation energy: −3.066 eV per atom, from bcc Nb (space group Im-3m) and F₂ molecules.", "Magnetism: no moments survive from a start with parallel spins.", "Band gap (PBE+D3): 4.92 eV, indirect, from Γ to the zone-boundary point k = (0, 1, 0). The least direct gap is 4.95 eV, at a point near k = (0.67, 0, −0.39). Here k is in the reciprocal axes of the conventional cell."]}, "run_times": {"this_calculation": ["PBE+D3 single point (24 atoms, 36 k-points, spin-polarised): 15 s on 4 vCPUs (AMD EPYC).", "PBE+D3 relaxation, 2 runs (24 atoms): 10 s (120 k-points, 2 steps) and 13 s (36 k-points, 9 steps) on 16 vCPUs.", "PBE+D3 single point with band energies, 2 runs (24 atoms, 30 k-points): 7 s (bands at 64 k-points) and 13 s (bands at 39 k-points) on 16 vCPUs.", "s-dftd3, D3 dispersion energies at several volumes (24 atoms): 1 s on 4 vCPUs (AMD EPYC).", "Together these used 13 vCPU-minutes."]}}